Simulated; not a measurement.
{"formula": "CaAu3Al7", "space_group": "R-3c", "property": "relaxed structure and formation energy", "method": {"name": "r²SCAN", "program": "our DFT code", "known_error": "On alloys and other crystals with few anions or none in our tests, it missed measured formation enthalpies by 0.05 eV per atom and volumes by 1.5% on average. Its competing phases and elements may have used one too. Put on one zero, their energies agreed within 0.13 meV per atom in nine of ten, but about one magnetic run in fifty ended in another state."}, "notes": ["A learned potential took the relaxation's first steps, and DFT finished it. No distortion of lower symmetry was looked for, except any that an order of spins or orbitals brings, so the crystal may be unstable against one.", "The values with spin–orbit coupling rest on a further run, with no atom moved. All the others leave it out. In our tests on six compounds, our DFT code and VASP differed by 0.01 eV per atom on average in the coupling's effect on the formation energy.", "The hull is built from a list of measured and predicted phases of these elements, in the same method. Most of those were relaxed by a learned potential and then loosely by DFT, which in a few left the potential's cell as it was.", "In our tests the cohesive energies of 22 transition metals missed by 0.4 eV per atom on average, and a compound carries its elements' errors in proportion.", "The states at the Fermi level are averaged over about 0.1 eV.", "A label such as Al1 counts that element's sites, in the structure's order.", "The formation energy is relative to fcc Ca, fcc Au and fcc Al.", "Our list of phases has no other structure of this formula, so none was compared."], "values": {"formation_energy_eV_per_atom": -0.496, "energy_above_hull_meV_per_atom": 13, "cohesive_energy_eV_per_atom": 3.9, "band_gap_eV": 0.0, "states_at_fermi_level_per_eV_per_atom": 0.41, "unenhanced_sommerfeld_coefficient_mJ_per_K2_per_mol_of_atoms": 0.97, "density_g_per_cm3": 6.86, "volume_Å3_per_atom": 18.05, "magnetic_order": "none", "formation_energy_with_spin_orbit_eV_per_atom": -0.53, "band_gap_with_spin_orbit_eV": 0.0, "states_at_fermi_level_with_spin_orbit_per_eV_per_atom": 0.38, "dimensions_of_bonding": 3, "is_polar": false, "nearest_neighbours_Å": {"Au–Al": 2.59, "Ca–Au": 3.24}, "neighbours": {"Ca": "6 Au at 3.24 Å and 12 Al (6 at 3.34 and 6 at 3.36 Å)", "Au": "7 Al at 2.59 to 2.66 Å and 2 Ca at 3.24 Å", "Al1": "3 Au at 2.62 Å and 6 Al at 2.88 Å", "Al2": "3 Au (1 at 2.59, 1 at 2.60 and 1 at 2.66 Å), 5 Al at 2.79 to 2.92 Å and 2 Ca at 3.34 and 3.36 Å"}, "lowest_mixture_of_other_formulas": [{"formula": "AuAl2", "space_group": "Fm-3m", "share_of_atoms": 0.545, "formation_energy_eV_per_atom": -0.483, "structure_is_from": "the Materials Project"}, {"formula": "CaAuAl3", "space_group": "I4mm", "share_of_atoms": 0.455, "formation_energy_eV_per_atom": -0.54, "structure_is_from": "the Materials Project"}], "energy_above_that_mixture_meV_per_atom": 13}, "structure": {"cell": {"a": 8.05, "c": 21.233}, "sites": [["Ca", "6b", 0, 0, 0], ["Au", "18e", 0.3254, 0, 0.25], ["Al", "6a", 0, 0, 0.25], ["Al", "36f", 0.0098, 0.2048, 0.1377]], "relaxed_in": "r²SCAN", "before_relaxation": {"source": "a calculated one from the Materials Cloud three-dimensional crystals database, as copied in the data set Massive Atomic Diversity", "space_group": "R-3c", "cell": {"a": 7.998, "c": 21.218}, "sites": [["Ca", "6b", 0, 0, 0], ["Au", "18e", 0.3246, 0, 0.25], ["Al", "6a", 0, 0, 0.25], ["Al", "36f", 0.0105, 0.2083, 0.1373]]}}, "notes_on_the_results": {"notes": ["The relaxed crystal is itself among the listed phases, one built by analogy with a form of PrAu₃Al₇.", "No moments survive from a start with parallel spins."]}, "run_times": {"relaxation_and_ground_state": ["The learned potential PET-MAD, first guess at the structure, which DFT may not use (22 atoms): 10 s on 4 vCPUs (AMD EPYC).", "Our DFT code, r²SCAN single point, 2 runs (22 atoms): 14 s (108 k-points, light settings) and 15 s (3×3×3 k-mesh, spin-polarised) on 4 vCPUs (AMD EPYC).", "Our DFT code, r²SCAN single point, 2 runs (22 atoms): 9 s (108 k-points, spin-polarised, light settings) and 23 s (6×6×6 k-mesh) on 16 vCPUs.", "Our DFT code, r²SCAN relaxation (22 atoms, 100 k-points, 4 steps): 11 s on 16 vCPUs (AMD EPYC).", "Our DFT code, r²SCAN single point with band energies (22 atoms, 5×5×5 k-mesh, bands at 65 k-points): 13 s on 16 vCPUs (AMD EPYC).", "Our DFT code, r²SCAN single point with density of states (22 atoms, 4×4×4 k-mesh, 8×8×8 k-mesh for the density of states): 33 s on 16 vCPUs (Intel Xeon).", "Our DFT code, r²SCAN+SOC single point with density of states (22 atoms, 4×4×4 k-mesh, 8×8×8 k-mesh for the density of states): 42 s on 16 vCPUs (AMD EPYC).", "Together these used 38 vCPU-minutes."]}}